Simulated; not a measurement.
{"material": "amorphous Ge₂₃Sb₁₁Ag₁₀Te₅₆", "nominal_atomic_percent": {"Ag": 10.0, "Ge": 23.0, "Sb": 11.0, "Te": 56.0}, "how_its_cells_were_made": "The learned potential PET-MAD-S 1.6 cooled 6 melts of about 100 atoms (starting temperature 1000 to 1200 K) at 7.9 to 9.2 K/ps, under 1 GPa and with its pressure corrected to DFT's, to 45% of their starting temperature, and then to 300 K in a few ps. VASP, in r²SCAN+rVV10 without spin, then relaxed each glass's atoms and volume at 0 K. The melts were cooled under a load, which was chosen to bring six trial glasses near their measured densities. So fast a quench leaves more disorder than a real glass has, and the composition may really crystallise or unmix.", "cell": "Number 1 of 6. One cell's values scatter about the glass's.", "atoms_in_the_cell": {"Ag": 10, "Ge": 23, "Sb": 10, "Te": 55}, "structure": {"method": "A learned potential's quench, last relaxed in r²SCAN+rVV10 by our DFT code.", "cubic_cell_side_angstrom": 14.448, "positions_angstrom": {"Ag": [[5.87, 1.45, 13.45], [7.93, 8.93, 5.17], [0.97, 12.78, 4.84], [13.03, 10.89, 7.69], [6.44, 13.43, 1.64], [9.46, 14.4, 1.87], [3.4, 5.84, 2.9], [10.06, 2.54, 3.33], [3.48, 14.41, 4.71], [5.18, 7.76, 12.52]], "Ge": [[3.7, 13.92, 1.99], [11.8, 6.48, 4.13], [10.61, 2.12, 11.43], [9.3, 2.35, 7.73], [12.29, 4.44, 8.41], [14.15, 8.39, 3.09], [2.06, 9.74, 11.87], [12.71, 10.04, 11.36], [13.56, 13.75, 11.0], [8.48, 6.09, 1.3], [12.28, 10.83, 5.18], [3.54, 9.25, 0.12], [0.28, 4.74, 5.69], [5.54, 2.12, 3.5], [0.92, 2.89, 10.82], [0.71, 2.7, 7.15], [11.54, 14.09, 7.42], [9.38, 12.5, 12.56], [11.28, 8.2, 10.56], [9.92, 4.7, 11.57], [1.8, 2.5, 3.35], [11.67, 9.67, 1.43], [7.9, 6.56, 3.83]], "Sb": [[12.16, 5.42, 0.89], [7.8, 9.54, 1.4], [4.03, 10.02, 4.1], [8.08, 8.41, 8.52], [3.48, 8.23, 8.6], [4.71, 4.06, 10.62], [5.58, 6.73, 9.85], [1.15, 3.79, 13.4], [1.37, 12.97, 9.79], [0.08, 6.57, 13.4]], "Te": [[7.74, 11.22, 9.16], [9.56, 4.83, 8.78], [13.82, 13.79, 13.59], [10.55, 0.37, 13.43], [5.22, 7.92, 1.86], [3.02, 2.56, 5.71], [9.79, 3.85, 0.74], [12.56, 5.95, 10.93], [1.05, 0.07, 2.68], [2.48, 7.06, 11.79], [13.69, 9.84, 13.71], [9.1, 0.69, 9.77], [13.01, 6.49, 6.65], [11.03, 8.78, 8.06], [2.47, 6.24, 5.53], [9.86, 11.69, 0.9], [5.46, 12.3, 13.66], [5.88, 4.83, 4.08], [7.96, 1.49, 5.62], [3.69, 3.22, 1.65], [3.32, 11.97, 6.06], [10.55, 8.93, 4.13], [5.68, 13.73, 8.77], [6.01, 13.72, 6.07], [5.41, 8.6, 6.47], [6.89, 9.98, 13.12], [8.49, 11.42, 6.58], [5.95, 5.48, 7.12], [13.04, 2.98, 14.0], [11.65, 2.22, 6.52], [6.72, 11.27, 3.32], [6.8, 13.89, 11.78], [2.72, 11.34, 1.77], [8.8, 7.77, 11.23], [3.21, 0.76, 14.04], [1.44, 4.62, 8.91], [10.35, 7.57, 14.41], [9.7, 4.9, 4.85], [0.22, 9.69, 9.71], [11.93, 0.48, 3.03], [14.17, 4.1, 3.2], [13.84, 11.15, 3.04], [7.03, 3.73, 12.29], [6.21, 5.76, 14.29], [10.79, 13.12, 4.85], [1.67, 7.51, 1.31], [4.11, 10.41, 10.24], [1.95, 12.79, 12.99], [1.31, 8.79, 5.2], [11.47, 12.2, 10.4], [7.26, 1.57, 1.51], [12.97, 1.72, 10.08], [14.18, 13.45, 7.25], [2.63, 1.08, 9.91], [5.82, 2.89, 8.32]]}}, "density": {"method": "The volume that VASP's r²SCAN+rVV10 gave after the learned potential's quench.", "known_error": "It was about 4% under the measured density in 32 chalcogenide glasses and films.", "g_per_cm3": 6.05}, "thermal_conductivity": {"method": "Calculated by the harmonic theory of Allen and Feldman, in r²SCAN+rVV10 without spin, by our plane-wave PAW DFT code. That relaxed the cell's atoms again at its volume, to 0.003 eV/Å, and found its force constants by perturbation theory, at 420 eV and Γ. They were interpolated to 4×4×4 wavevectors. The long-ranged forces of the Born charges are left out in this cell, where the filled and empty levels at that k-point, which may be a defect's, lie within 0.5 eV, and the levels there are smeared by 0.05 eV. A mode's diffusivity sums its couplings to the others by the heat flux, and we gave that sum's delta function a Gaussian's standard deviation of 0.29 meV, which is four spacings of the lower half of the modes. The modes have Bose–Einstein statistics, and the structure is frozen at every temperature. Anharmonicity, the long free paths of sound waves, any electrons' heat and a film's interfaces are left out.", "known_error": "It usually reads low, and it failed its check on changes. For about 35 chalcogenide glasses and films at room temperature, it gave a median of about 0.75 of the measured value, and 0.6 to 1.15 for eight in ten. Most bulk selenides read about 0.7, as did Ge₂Sb₂Te₅, the best-measured film, while one laboratory's films and two Te-rich glasses mostly read high. It followed the changes among bulk Ge–Ga–Se glasses, but among like tellurides it did worse than assuming none. Other temperatures are unchecked, and many such glasses soften or crystallise below 600 K.", "cautions": ["Some of these results are doubtful; see the notes after them."], "at_300_k_w_per_m_k": 0.173, "along_x_y_and_z_at_300_k_w_per_m_k": [0.175, 0.182, 0.163], "by_temperature_w_per_m_k": {"100 K": 0.163, "150 K": 0.169, "200 K": 0.172, "250 K": 0.173, "300 K": 0.173, "400 K": 0.174, "500 K": 0.174, "600 K": 0.174}, "notes_on_the_results": {"cautions": ["In this cell, some interpolated modes away from Γ are imaginary, and are left out."]}}, "run_times": ["r²SCAN+rVV10 relaxation, perturbation theory and Allen–Feldman sums in our DFT code (98 atoms): 3,529 s on 16 vCPUs (AMD EPYC)."]}